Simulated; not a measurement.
{"formula": "Li2ZnSnSe4", "space_group": "Pc", "property": "the gap in a hybrid made for molecules, with unscreened exchange at long range", "method": {"name": "a long-range corrected hybrid, starting from the crystal as relaxed in r²SCAN", "program": "dft", "settings": {"hybrid": "LC-wPBE"}, "run_in": "LC-ωPBE", "as_run": ["The DFT code calculated the crystal as relaxed in r²SCAN, with no atom moved, in LC-ωPBE, which has no exact exchange at short range and 100% at long range, on PBE."], "in_general": "CAM-B3LYP (Yanai et al., 2004) and LC-ωPBE (Vydrov and Scuseria, 2006) lack a crystal's screening. Spin–orbit coupling and zero-point motion are left out. Allowing for those, in our tests CAM-B3LYP's gaps were 1 to 3 eV too wide in semiconductors and main-group oxides, and LC-ωPBE's 4 to 5, reaching 5 and 7 with partly filled d shells. CAM-B3LYP was within about 1 eV in alkali halides and alkaline-earth fluorides. The DFT code gives the levels and the moments. Our own scripts find the band edges, taking levels between the k-mesh's points from a like hybrid of shorter range."}, "notes": ["The DFT code calculated the crystal as relaxed in r²SCAN, with no atom moved, in LC-ωPBE, which has no exact exchange at short range and 100% at long range, on PBE."], "structure": {"cell": {"a": 6.732, "b": 7.068, "c": 10.738, "beta": 128.78}, "sites": [["Li", "2a", 0, 0.1598, 0], ["Li", "2a", 0.2534, 0.335, 0.755], ["Zn", "2a", 0.7475, 0.3249, 0.2509], ["Sn", "2a", 0.4995, 0.1729, 0.5028], ["Se", "2a", 0.1166, 0.1822, 0.4982], ["Se", "2a", 0.382, 0.3277, 0.2515], ["Se", "2a", 0.6275, 0.1673, 0.0086], ["Se", "2a", 0.8689, 0.3455, 0.7507]], "relaxed_in": "r²SCAN", "starting_structure": "a measured one from the Crystallography Open Database"}, "values": {"band_gap_by_LC-ωPBE_in_eV": 7.18}, "notes_on_the_results": {"notes": ["Band gap (LC-ωPBE): 7.18 eV, direct, at Γ. r²SCAN's own gap is 2.07 eV, and direct."]}, "run_times": {"this_calculation": ["LC-ωPBE single point (16 atoms, 36 k-points): 4.9 min on 16 vCPUs (AMD EPYC).", "The DFT code, double-range-separated hybrid single point with band energies (16 atoms, 36 k-points, bands at 7 k-points): 4.6 min on 16 vCPUs (AMD EPYC).", "Together these used 2.5 vCPU-hours."]}}